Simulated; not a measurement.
{"property": "XPS core-level shifts at a defect", "host": "monoclinic HfO₂", "formula": "HfO2", "space_group": "P2_1/c", "defect": "Sn on a site of Hf next to Sn on a site of Hf", "symbol": "Sn_Hf–Sn_Hf(0)", "charge": 0, "series": ["Core-level shifts of Sn in monoclinic HfO₂", "Core-level shifts of the host's atoms around a guest on a site of Hf next to Sn on a site of Hf in monoclinic HfO₂"], "method": "Every value is calculated by DFT, and not measured, in the plane-wave PAW program VASP 6.6.1. The cell has 144 sites, on a lattice from r²SCAN in our DFT code, with one mean-value k-point, a cutoff of 410 eV and the PAW files Hf_sv_GW, O and Sn_d. The start is the lowest state of this charge in an earlier search of many sites, shapes and spins, in r²SCAN and HSE06. Its relaxation is in the meta-GGA r²SCAN, as a closed shell. That state's bonds, charges and core levels are used to choose at most three atoms, within 5.5 Å of the defect. On that structure, r²SCAN, the screened hybrid HSE06 and the GGA PBEsol give each one's binding energy as the difference of two total energies (ΔSCF), without and with a whole core hole. Its electron leaves the cell, the valence electrons relax, and the atoms and the other core electrons are held. The hole has no spin, and there is no spin–orbit coupling. Such an energy holds a constant of the PAW file, so only its shift is given, from a reference in the same supercell. Our own code aligns each cell with the perfect one by its far atoms' core levels, and takes out the potential of a charged defect's images, as Kumagai and Oba's point charges (Phys. Rev. B 89, 195205) in the crystal's calculated static permittivity. Bader charges are from critic2, with the smooth valence density summed in the whole density's basins, so they can differ from all-electron ones. The warm-ups start from neutral atoms' density, which in a charged cell draws a harmless warning from VASP's mixer (BRMIX).", "definitions": "A positive shift is to a higher binding energy. It's that between two peaks of one sample, with one Fermi level, in the limit of few defects. A defect that moves the Fermi level also moves all the peaks together, which isn't counted. A charged defect's own potential is counted, with no screening by free carriers or by a nearby defect of the other sign. The initial-state part is from the Kohn–Sham core level in the ground state, and the screening part is the rest, which is negative where the electrons screen the hole better than at the reference. The final state is the one that an SCF with a closed shell reached, and there are no satellites, widths or intensities. Few atoms lie beside a dilute defect, so a shift doesn't show that its peak could be seen. A small v is a vacancy.", "lab_check": "This method missed its lab check, whose mark was a mean miss of 25%. On 36 shifts of a host's atom with one or two known bonds changed, r²SCAN's mean miss was 0.63 eV, or 56% of the measured shifts' mean size (59% in HSE06 and 52% in PBEsol). Of the 34 that were measured at 0.3 eV or more, it gave 33 the right sign and 1 almost no shift, but it gave the smaller shift of Si–H in silicon the wrong sign. All are lines of O, C, Si, Ge or As, so no metal's line was checked, and none was measured at a lone defect in a bulk crystal. They are of the same bond at a surface, at an interface or in a film, where its strain, screening and charge differ. Our shift was too large in 13 of the 14 where our defect was charged (mostly O–H), and too small in 15 of the 22 where it was neutral. On 6 shifts between two forms of a guest, mostly in heavily doped or implanted samples, r²SCAN's mean miss was 2.55 eV (89%), with every sign right. Most of that miss is from two shifts in SiO₂ between forms of opposite charge, which it made about 2.5 times too large.", "known_error": "In our tests in r²SCAN, a cell about twice as large moved 35 shifts at 16 charged defects by a mean 0.02 eV (1.5% of their mean size) and at most 0.08, and 12 shifts at 6 neutral ones by a mean 0.04 eV (6%) and at most 0.15, at a deep defect in silicon. A cutoff of 600 eV with harder PAW files for the light elements moved 20 shifts by a mean 0.01 eV (0.7%). Like atoms' core levels in the perfect cells differ by up to 0.04 eV, and mostly by under 0.01, so a shift of under 0.1 eV means little. Searching 61 defects again, with three times the random moves, found a lower state at 7 of their 183 stable charges (4%).", "lines": [{"line": "Sn 3d", "atom": "Sn1", "which": "the defect's own Sn", "neighbours_in_r²SCAN": "7 O at 2.04 to 2.43 Å", "Bader_charge_in_r²SCAN_e": 2.56, "against": "the line of Sn_Hf(0) in the same crystal", "shift_eV": {"r²SCAN": 0.01, "HSE06": 0.01, "PBEsol": 0.01}, "agreement_between_methods": "The three methods agree that it's within 0.1 eV of zero. They span 0.00 eV.", "parts_in_r²SCAN_eV": {"initial_state": 0.01, "screening": 0.0}, "alignment_and_images_included_in_r²SCAN_eV": 0.02, "reference_sites_in_r²SCAN": [{"neighbours": "7 O at 2.04 to 2.39 Å", "Bader_charge_e": 2.56}]}, {"line": "Sn 3d", "atom": "Sn2", "which": "the defect's own Sn", "neighbours_in_r²SCAN": "7 O at 2.04 to 2.41 Å", "Bader_charge_in_r²SCAN_e": 2.56, "against": "the line of Sn_Hf(0) in the same crystal", "shift_eV": {"r²SCAN": -0.07, "HSE06": -0.07, "PBEsol": -0.06}, "agreement_between_methods": "The three methods agree that it's within 0.1 eV of zero. They span 0.01 eV.", "parts_in_r²SCAN_eV": {"initial_state": -0.08, "screening": 0.01}, "alignment_and_images_included_in_r²SCAN_eV": 0.02, "reference_sites_in_r²SCAN": [{"neighbours": "7 O at 2.04 to 2.39 Å", "Bader_charge_e": 2.56}]}, {"line": "O 1s", "atom": "O5", "which": "the O whose bonds the defect changes most, or one of several such, which is on or near a site of its own, 2.0 Å from the nearest part of the defect", "neighbours_in_r²SCAN": "2 Sn at 2.04 to 2.11 Å and 1 Hf at 2.07 Å", "Bader_charge_in_r²SCAN_e": -1.29, "against": "the line of O on the same kind of site in the perfect crystal", "shift_eV": {"r²SCAN": 0.08, "HSE06": 0.08, "PBEsol": 0.04}, "shift_from_the_mean_line_of_all_its_sites_eV": {"r²SCAN": -0.17, "HSE06": -0.18, "PBEsol": -0.19}, "agreement_between_methods": "The three methods agree that it's within 0.1 eV of zero. They span 0.04 eV.", "parts_in_r²SCAN_eV": {"initial_state": 0.18, "screening": -0.1}, "alignment_and_images_included_in_r²SCAN_eV": 0.04, "reference_sites_in_r²SCAN": [{"share": 0.5, "neighbours": "4 Hf at 2.14 to 2.25 Å", "Bader_charge_e": -1.35, "shift_from_the_mean_eV": 0.24}, {"is_this_atom's": true, "share": 0.5, "neighbours": "3 Hf at 2.04 to 2.14 Å", "Bader_charge_e": -1.29, "shift_from_the_mean_eV": -0.24}]}], "structure_in_r²SCAN": {"shape": "One Sn lies on a 7-fold site of Hf, with 7 O at 2.04 to 2.43 Å. One Sn lies on a 7-fold site of Hf, with 7 O at 2.04 to 2.41 Å. Those two atoms are 3.45 Å apart.", "largest_force_eV_per_Å": 0.04, "triplet_above_the_closed_shell_at_this_structure_and_k_point_eV": 4.47, "nearest_and_most_shifted_atoms": {"columns": "atom, x, y and z (Å from the defect's middle), Bader charge (e), and initial-state shift (eV; Hf 4f, O 1s and Sn 3d) from its own site in the perfect crystal, or for one of the defect's own atoms from its reference", "rows": ["Sn1 -0.205 -1.113 1.303 +2.56 +0.01", "Sn2 0.205 1.114 -1.303 +2.56 -0.08", "O3 1.510 -2.179 1.565 -1.29 +0.11", "O4 1.927 2.179 -1.041 -1.29 +0.11", "O5 0.932 0.410 0.550 -1.29 +0.18", "O6 1.340 -0.397 -2.093 -1.29 +0.08", "O7 -0.893 -2.479 -0.136 -1.33 +0.24", "O8 -0.462 2.502 -2.744 -1.33 +0.21", "O9 -1.409 0.046 -0.462 -1.33 -0.11", "O10 0.523 -0.421 3.176 -1.30 +0.01", "O11 -1.787 0.015 2.193 -1.34 +0.10", "O12 -1.310 -2.628 2.460 -1.34 +0.11", "O13 -0.883 2.657 -0.149 -1.34 +0.07", "O14 -0.989 -0.008 -3.067 -1.34 -0.27", "Hf15 2.247 -1.516 3.457 +2.65 -0.04", "Hf16 2.665 1.511 0.847 +2.65 +0.03", "Hf17 0.609 -1.061 -3.979 +2.65 -0.12"]}, "references": {"Sn_Hf(0)": "One Sn lies on a 7-fold site of Hf, with 7 O at 2.04 to 2.39 Å."}, "primitive_cell_Å": ["5.1136 0.0000 -0.0068", "0.0000 5.1816 0.0000", "-0.8647 0.0000 5.2237"], "supercell_matrix": [[-1, 2, -1], [1, 2, 1], [2, -1, -1]], "nearest_image_Å": 12.4}, "run_times": ["r²SCAN relaxation in VASP, with core levels and a triplet's single point, 2 runs (144 atoms): 1,025 to 1,178 s each on 16 vCPUs (AMD EPYC).", "r²SCAN relaxation of the perfect cell in VASP, with core levels and Bader charges (144 atoms): 341 s on 16 vCPUs (AMD EPYC).", "r²SCAN single point in VASP, and its Bader charges in critic2, 3 runs (144 atoms): 240 to 274 s each on 16 vCPUs (AMD EPYC).", "r²SCAN single points without a core hole and with each, in VASP, from a semilocal warm-up, 3 runs (144 atoms): 508 to 891 s each on 16 vCPUs (AMD EPYC).", "HSE06 single point without a core hole, in VASP, from a semilocal warm-up, 3 runs (144 atoms): 1,096 to 1,899 s each on 16 vCPUs (AMD EPYC, Intel Xeon).", "HSE06 single point with a core hole, in VASP, from a semilocal warm-up, 6 runs (144 atoms): 1,254 to 2,291 s each on 16 vCPUs (AMD EPYC, Intel Xeon).", "PBEsol single points without a core hole and with each, in VASP, from a semilocal warm-up, 3 runs (144 atoms): 199 to 646 s each on 16 vCPUs (AMD EPYC).", "PBEsol single point without a core hole, in VASP, from a semilocal warm-up (144 atoms): 222 s on 16 vCPUs (AMD EPYC)."]}